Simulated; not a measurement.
{"formula": "LiMnPuO6", "space_group": "P-31c", "property": "magnetic ground state among collinear orders", "method": {"name": "r²SCAN", "program": "dft", "known_error": "On compounds of Ce, Yb and the actinides in our tests, it told rightly whether a magnet has a net moment or is an antiferromagnet in 29 of 41, and gave moments to 30 of 43 that have no magnetic order."}, "notes": ["The moments are spins alone, and a site's is that within a sphere whose radius is about 0.4 of its atom's shortest bond.", "The values with spin–orbit coupling rest on a further run, with no atom moved and the spins started along c. All the others leave it out. A small change in an actinide's spin doesn't show that the coupling matters little.", "A partly filled 5f shell has several states in r²SCAN, and a calculation can end in one that is up to 0.1 eV per atom above the lowest, with another gap and another ranking of the magnetic orders.", "The moments on plutonium are the spins alone, without the orbital moment, which opposes the spin and is usually as large or larger. The real moments on plutonium, and their order, may be quite different, or they may vanish.", "r²SCAN puts the filled 5f levels of plutonium too high and the empty ones too low, so the real gap may be much wider than r²SCAN's, as it was by 1.5 to 2 eV in our tests of three dioxides.", "With spin–orbit coupling a gap in r²SCAN is usually too narrow, so it needn't be nearer the real one than the gap without."], "caution": "Some of these results are doubtful; see the notes after them.", "values": {"magnetic_order": "ferromagnetic", "kind_of_order_is_decided_in_this_method": false, "net_moment_μB_per_formula_unit": 4.0, "magnetisation_T": 0.45, "site_moments_μB": {"Mn": 2.39, "Pu": 1.3, "O": -0.05}, "with_spin_orbit": {"sizes_of_spin_moments_μB": {"Mn": 2.4, "Pu": 1.17}, "net_spin_moment_μB_per_formula_unit": 3.94}, "without_it_on_the_same_k_points": {"sizes_of_spin_moments_μB": {"Mn": 2.39, "Pu": 1.3}, "net_spin_moment_μB_per_formula_unit": 4.0}, "list_of_orders": [{"order": "parallel spins", "energy_meV_per_magnetic_atom": 0}, {"order": "spins opposed in none of the Mn–Pu pairs at 2.96 Å, half at 4.58 Å and none at 5.91 Å", "energy_meV_per_magnetic_atom": 0.4}, {"order": "spins opposed in none of the Mn–Pu pairs at 2.96 Å, all at 4.58 Å and none at 5.91 Å", "energy_meV_per_magnetic_atom": 0.8}, {"order": "spins opposed in 1/3 of the Mn–Pu pairs at 2.96 Å, none at 4.58 Å and 2/3 at 5.91 Å", "energy_meV_per_magnetic_atom": 14.8}, {"order": "Mn opposed to Pu (spins opposed in all of the Mn–Pu pairs at 2.96 Å, all at 4.58 Å and all at 5.91 Å) (1.0 μB on Pu)", "energy_meV_per_magnetic_atom": 45}]}, "structure": {"cell": {"a": 5.121, "c": 9.16}, "sites": [["Li", "2b", 0, 0, 0], ["Mn", "2c", "1/3", "2/3", 0.25], ["Pu", "2d", "2/3", "1/3", 0.25], ["O", "12i", 0.0159, 0.3649, 0.1377]], "relaxed_in": "r²SCAN", "starting_structure": "a calculated one from the Alexandria database"}, "ground_state": {"method": "r²SCAN", "program": "dft", "energy_above_hull_meV_per_atom": 139}, "notes_on_the_results": {"notes": ["By their coarse meshes of k-points, the list's energies can be several meV off.", "The magnetic order is undecided, since the lowest states are too close to rank with confidence. One of them has opposed spins and no net moment, and the values are for another.", "This is the lowest state found from 16 collinear starts. The list's distances and energies, per Mn or Pu atom, are from rougher runs with fewer k-points, on the structure relaxed from parallel spins. With the full k-points, and relaxed only where that promised a gain, the best other state lies 0.4 meV per Mn or Pu atom higher. The gap depends on the order: in r²SCAN and on the same k-points, another state, with opposed spins and no net moment, has a gap that is 0.06 eV wider. The list leaves out further states, from +14.8 up."]}}